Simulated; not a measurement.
{"formula": "K2HgUCl6", "space_group": "R3", "property": "effective masses", "method": {"name": "r²SCAN+U without spin–orbit coupling or phonons, as the bare bands' conductivity masses, averaged over each edge's carriers at 300 K", "program": "The DFT code and BoltzTraP2 26.3.1"}, "notes": ["A carrier's mass is the harmonic mean over directions.", "The distance to the next band is the least at one k-point, among the states within 0.1 eV of the edge.", "The masses are averaged over magnetic domains.", "A density-of-states mass is that of one band with both spins which would hold as many carriers.", "The moments are held in their order, which a real crystal may have lost at 300 K. Another order, even of nearly the same energy, can halve or double a heavy mass.", "Values are capped at 50 mₑ. A heavier mass is only rough, and the interpolation's noise can make it far too light.", "These masses can depend strongly on the U, and with the same U two codes differed by a quarter in one of our tests. Real carriers in such a crystal may hop as small polarons, which are left out.", "In reality an actinide's 5f bands are much changed by spin–orbit coupling and by correlation, which are left out, so the figures for any edge that is made of them are only a rough guide.", "Coordinates of k are in the reciprocal axes of the conventional cell.", "The remaining notes are on the crystal's structure and ground state.", "The ground state's moments on uranium are the spins alone, without the orbital moments that spin–orbit coupling brings. The real moments on uranium, and their order, may be quite different, or they may vanish.", "An order of f orbitals can distort a crystal far more here than it really does.", "In our tests on UO₂, CeO₂ and CeF₃, the gap in r²SCAN+U was about 1 to 3 eV too narrow (against the measured gaps in Chen and Kaltsoyannis, J. Phys. Chem. C 126, 11426, 2022; Lukens et al., Chemical Science, 2023; and Itoh et al., Journal of Luminescence, 2009).", "r²SCAN+U can choose the wrong magnetic order, or give one to a crystal that really has none."], "caution": "Some of these results are doubtful; see the notes after them.", "structure": {"cell": {"a": 7.692, "c": 22.03}, "sites": [["K", "3a", 0, 0, 0], ["K", "3a", 0, 0, 0.4712], ["Hg", "3a", 0, 0, 0.1692], ["U", "3a", 0, 0, 0.6573], ["Cl", "9b", 0.0375, 0.611, 0.2513], ["Cl", "9b", 0.0643, 0.3661, 0.3906]], "relaxed_in": "r²SCAN+U (U = 1 eV on uranium)", "starting_structure": "a calculated one from the Alexandria database"}, "values": {"electron_mass_mₑ": "over 50", "electron_masses_by_direction_mₑ": {"in the ab plane": "over 50", "along c": "over 50"}, "electron_density_of_states_mass_mₑ": 19, "effective_density_of_conduction_states_at_300_K_per_cm3": 2e+21, "conduction_bottom_at": "Γ", "distance_to_the_next_conduction_band_of_its_spin_eV": 0.48, "distance_to_the_conduction_bottom_of_the_other_spin_eV": 1.03, "hole_mass_mₑ": 6.6, "hole_masses_by_direction_mₑ": {"in the ab plane": 7.2, "along c": 5.6}, "hole_density_of_states_mass_mₑ": 4.1, "effective_density_of_valence_states_at_300_K_per_cm3": 2.1e+20, "valence_top_at": "zone-boundary point k = (0.5, 0, 0.5)", "distance_to_the_next_valence_band_of_its_spin_eV": 0.03, "distance_to_the_valence_top_of_the_other_spin_eV": 0.28}, "ground_state": {"method": "r²SCAN+U", "program": "dft", "energy_above_hull_meV_per_atom": 55, "magnetic_order": "ferromagnetic", "kind_of_order_is_decided_in_this_method": false}, "notes_on_the_results": {"notes": ["The conduction band comes within 0.02 eV of its bottom at the zone-boundary point k = (0.5, 0, 0.5) too.", "Electrons, whose edge lies at Γ: 520 mₑ in the ab plane and 390 along c, with a harmonic mean of 470. Their band comes within 0.02 eV of that edge at the zone-boundary point k = (0.5, 0, 0.5), where the gap counts as direct. Their density-of-states mass, that of one band with both spins which would hold as many carriers as all their valleys do, is 18.6 mₑ. At the edge's own wavevector, the next band of its spin lies 0.53 eV higher. Among the states within 0.1 eV of the edge, that vertical distance falls to about 0.48 eV. The other spin's edge lies about 1.03 eV higher.", "HSE06 puts the conduction bottom at zone-boundary point k = (0, 0.5, 1), so the electrons' masses may differ from these.", "HSE06 puts the valence top at zone-boundary point k = (0, 0, 1.5), so the holes' masses may differ from these.", "The gap of these bands, 1.66 eV, is well under HSE06's, 2.94, so their edges may be other states than the real ones, or have other shapes.", "The remaining notes are on the crystal's structure and ground state.", "The magnetic order is undecided, since the lowest states are too close to rank with confidence. The spins lie 7.6 Å or more apart and hardly couple, so they would be paramagnetic at all but the lowest temperatures.", "An order of the f orbitals strains the crystal by up to 1.4% and shifts atoms by up to 0.07 Å, which is averaged out in the structure that is given."], "on_the_method": {"known_error": "We have no test on magnets or on bands as narrow as its electrons' and holes', whose masses depend strongly on the functional and the U, and whose real carriers often hop as small polarons."}}, "run_times": {"this_property": ["r²SCAN+U single point with band energies, 5 runs (10 atoms, 144 k-points, spin-polarised): from 30 s (bands at 1 k-point) to 4.2 min (bands at 320 k-points) on 16 vCPUs, summing to 13 min.", "BoltzTraP2, band interpolation and Boltzmann transport (10 atoms, 6 bands, 345 irreducible k-points): 4 s on 4 vCPUs (AMD EPYC).", "Together these used 3.6 vCPU-hours."]}}